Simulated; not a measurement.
{"formula": "CoRh2Zn", "space_group": "P4/mmm", "property": "plasma frequency and Fermi velocity", "method": {"name": "r²SCAN", "program": "The DFT code and BoltzTraP2 26.3.1", "known_error": "In our tests on 28 metals, its plasma frequencies missed the measured ones by 13% in the median and were mostly too high, most of all in the magnets Fe and FeSn, at 1.7 and 2.6 times the measured."}, "notes": ["BoltzTraP2 interpolated the bands from 354 irreducible k-points. The sums over the Fermi surface are at 300 K, without spin–orbit coupling. The plasma frequency is Drude's, unscreened. All electrons are taken to have one mean free path λ, which isn't calculated. Correlations that make electrons heavier are left out.", "These are the figures of the magnetic order that is given, and can change much with that order.", "The remaining notes are on the crystal's structure and ground state.", "r²SCAN puts the magnetic metals Cr, Fe and Co too low in energy beside many of their compounds, so one that has been made can seem unstable, most of all where that element is among its competing phases.", "r²SCAN can give a metal moments that are too large, or that the real one lacks, and can choose the wrong order."], "caution": "The crystal's structure or ground state is in some doubt; see the notes after the results.", "structure": {"cell": {"a": 2.985, "c": 5.922}, "sites": [["Co", "1a", 0, 0, 0], ["Rh", "2h", 0.5, 0.5, 0.2434], ["Zn", "1b", 0, 0, 0.5]], "relaxed_in": "r²SCAN", "starting_structure": "a calculated one from the Alexandria database"}, "values": {"plasma_frequency_eV": 5.19, "rms_fermi_velocity_1e5_m_per_s": 4.7, "resistivity_times_mean_free_path_1e-16_ohm_m2": 11.6, "lowest_plasma_frequency_eV": 4.91, "highest_plasma_frequency_eV": 5.32, "resistivity_times_mean_free_path_along_best_axis_1e-16_ohm_m2": 10.4, "resistivity_times_mean_free_path_along_worst_axis_1e-16_ohm_m2": 14.7, "spin_polarisation_of_current_percent": 40}, "ground_state": {"method": "r²SCAN", "program": "dft", "energy_above_hull_meV_per_atom": 16, "magnetic_order": "ferromagnetic"}, "notes_on_the_results": {"notes": ["The plasma frequency is 5.32 eV in the ab plane and 4.91 along c, with a root mean square of 5.19.", "The resistivity times λ is 10.4 × 10⁻¹⁶ Ω m² in the ab plane and 14.7 along c, with a harmonic mean of 11.6.", "The mean plasma frequency is 4.35 eV for the majority spin and 2.83 eV for the minority spin, which add in squares. In these sums the two spins have 0.08 and 0.54 states per eV and atom, with root-mean-square velocities of 11.2 and 2.74 × 10⁵ m/s. With one relaxation time, the current's spin polarisation is 40%, in favour of the majority spin.", "The remaining notes are on the crystal's structure and ground state.", "The ground state leaves out spin–orbit coupling, which is strong on Rh, and can change or remove the moments, and with them the order and any gap."]}, "run_times": {"this_property": ["r²SCAN single point with band energies (4 atoms, 3,872 k-points, bands at 140 k-points, spin-polarised): 32 s on 4 vCPUs (AMD EPYC).", "r²SCAN single point with band energies, 2 runs (4 atoms, 3,872 k-points, spin-polarised): 18 s (bands at 320 k-points) and 19 s (bands at 354 k-points) on 16 vCPUs (AMD EPYC).", "BoltzTraP2, band interpolation and Boltzmann transport, 2 runs (4 atoms): 40 s (12 bands, 140 irreducible k-points) and 62 s (14 bands, 354 irreducible k-points) on 4 vCPUs (AMD EPYC).", "Together these used 19 vCPU-minutes."]}}